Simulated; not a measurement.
{"formula": "Ba4Mg6F19", "space_group": "I23", "property": "lattice thermal conductivity", "of": {"temperature_K": 300}, "method": {"name": "harmonic phonons by finite displacements in r²SCAN", "program": "Our DFT code for the forces and phonopy 4.13 for the interpolation, with our own scripts for the force constants and sums", "known_error": "In our tests of r²SCAN, 11 of 136 crystals with a measured structure had an imaginary mode, and in 7 crystals whose lowest mode was at 20i to 73i cm⁻¹, VASP's lay within 9 cm⁻¹ of it."}, "notes": ["The electrons are smeared by 0.15 eV, which weakens any anomaly that comes from the Fermi surface.", "In a metal an imaginary mode can depend on the functional: in our test on a compound without moments, one of about 70i cm⁻¹ in r²SCAN was a real 75 in PBEsol.", "The k-points can move a metal's low modes far: in our tests a denser mesh raised one by half in one metal, and made a large imaginary one real in another."], "caution": "Some of these results are doubtful; see the notes after them.", "values": {"conductivity_W_per_m_K": null}, "structure": {"cell": {"a": 9.458}, "sites": [["Ba", "8c", 0.1666, 0.1666, 0.1666], ["Mg", "12e", 0.1577, 0.5, 0], ["F", "2a", 0, 0, 0], ["F", "12d", 0.3575, 0, 0], ["F", "24f", 0.0255, 0.2922, 0.6578]], "relaxed_in": "r²SCAN", "starting_structure": "a calculated one from the Alexandria database"}, "ground_state": {"method": "r²SCAN", "program": "our DFT code", "energy_above_hull_meV_per_atom": 56, "magnetic_order": "none"}, "notes_on_the_results": {"notes": ["No conductivity was calculated, since the Boltzmann equation needs every phonon to be real.", "The imaginary modes weren't calculated again with more k-points, although too few can make one where the bands are steep.", "There are imaginary modes at 3 of the 3 wavevectors that were calculated. The lowest calculated mode is 107i cm⁻¹ at H. It has 84% of its kinetic energy on F and 15% on Ba. F moves furthest. So the crystal, as calculated, would distort at 0 K, unless zero-point motion prevents it. Heat can make such a structure stable, which harmonic phonons can't show.", "The remaining notes are on the crystal's structure and ground state.", "The ground state's Fermi level lies about 0.8 eV above a gap of about 7.6 eV, with 1 electron between them for every 29 atoms.", "In our runs, under 1% of the halogen-rich crystals that began from a measured structure were metals without moments. So the real crystal may distort, split its valences or take moments, and have a gap, though HSE06 seldom opened one in such a metal's own structure."]}, "run_times": {"this_property": ["Our DFT code, r²SCAN single point (29 atoms, 128 k-points): 27 s on 4 vCPUs (AMD EPYC).", "Our DFT code, r²SCAN single point, 68 runs: from 26 s (29 atoms, 128 k-points) to 2.9 min (58 atoms, 4×4×4 k-mesh) on 16 vCPUs, summing to 63 min.", "phonopy, phonon spectrum and thermal properties from given force constants (29 atoms): 2 s on 4 vCPUs (AMD EPYC).", "phonopy, phonon density of states from given force constants (29 atoms): 2 s on 4 vCPUs (AMD EPYC).", "Together these used 17 vCPU-hours."]}}